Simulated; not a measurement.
{"formula": "Mn3Ir", "space_group": "P6_3/mmc", "property": "a calculation that gave no result", "of": {"calculation": "magnetocrystalline anisotropy", "settings": {"functional": "r2SCAN", "self-consistent": false}}, "method": {"name": "magnetocrystalline anisotropy, for the crystal as relaxed in r²SCAN", "program": "dft"}, "notes": ["The remaining notes are on the crystal's structure and ground state.", "r²SCAN can give a metal moments that are too large, or that the real one lacks, and can choose the wrong order.", "r²SCAN's large moments on Mn made several metals' volumes over 5% too large in our tests."], "caution": "The crystal's structure or ground state is in some doubt; see the notes after the results.", "structure": {"cell": {"a": 5.433, "c": 4.42}, "sites": [["Mn", "6h", 0.8305, 0.661, 0.25], ["Ir", "2c", "1/3", "2/3", 0.25]], "relaxed_in": "r²SCAN", "starting_structure": "a calculated one from the Materials Project"}, "ground_state": {"method": "r²SCAN", "program": "dft", "energy_above_hull_meV_per_atom": 28, "magnetic_order": "ferrimagnetic"}, "notes_on_the_results": {"notes": ["The anisotropy is not settled, since the spins' response to spin–orbit coupling comes out unstable. An unstable response may be the method's fault, or the calculated collinear order may be no minimum.", "The remaining notes are on the crystal's structure and ground state.", "The crystal lies 28 meV per atom above another structure of this formula, one built by analogy with a form of Re₃Ir, in space group Pm-3m.", "A non-collinear magnetic order, of which none was calculated, is likely to be lower.", "In its magnetic order, a distortion strains the crystal by up to 1.0% and shifts atoms by up to 0.06 Å, which is averaged out in the structure that is given."]}, "run_times": {"this_calculation": ["r²SCAN single point with force-theorem magnetic anisotropy, stopped by an error, 3 runs (8 atoms, 441 k-points, spin-polarised): 26 to 57 s each on 16 vCPUs (AMD EPYC), summing to 1.9 min."]}}